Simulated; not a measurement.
{"formula": "CaAg2SiS4", "space_group": "I222", "property": "orbital make-up of the electronic states", "method": {"name": "r²SCAN, with Löwdin's projections of the states", "program": "our DFT code", "known_error": "In our tests on 61 crystals, our DFT code and VASP agreed within 0.05 eV on a centre and 1 point on a share nine times in ten, but another choice of orbitals often changes a share by 10 to 60% of itself, and typically moves a centre by 0.1 eV, or by 0.3 for an early metal's d and 0.7 for a metal's p."}, "notes": ["Our DFT code projects the states on free atoms' orbitals, made orthogonal by Löwdin's method, and our own script averages over energy, so counts and shares are approximate.", "A shell's centre is the mean energy of the middle 80% of its filled states, over all its element's atoms, and its marks are the means around their 10% and 90% points. Its count includes its share of the bonds, so a formally empty shell has one too.", "Energies are from the valence-band top, and states are counted down to −12 eV, or −17 for Si 3p and S 3p. A shell may have gaps between its marks, so its centre is a mean and needn't be a level. Weight in a distant band can pull a mark far out, and the centre too.", "The shares of the highest filled and the lowest empty state are means over any states that are degenerate with them. Those within 0.3 eV can differ, since a flatter band nearby can outweigh that state.", "The empty d shell of Ca is projected on for the shares, and not for the counts.", "The d shell of Ca is wide enough to take in part of the neighbours' states, so its weight in the filled states can be too high.", "The remaining notes are on the crystal's structure and ground state.", "r²SCAN puts Cu's and Ag's filled d levels too high, so such a compound's gap is typically 0.6 to 1.1 eV too narrow, and can close."], "caution": "Some of these results are doubtful; see the notes after them.", "structure": {"cell": {"a": 6.815, "b": 7.096, "c": 7.027}, "sites": [["Ag", "4g", 0, 0.2876, 0], ["Ca", "2b", 0.5, 0, 0], ["Si", "2c", 0, 0, 0.5], ["S", "8k", 0.1801, 0.1734, 0.3242]], "relaxed_in": "r²SCAN", "starting_structure": "a calculated one, made by putting other elements into a structure from the Materials Project or the Crystallography Open Database and relaxing it with the learned potential PET-OMat"}, "values": {"filled_shells": {"Ag 4d": {"electrons_per_atom": 9.8, "centre_eV": -4.43, "lower_mark_eV": -5.7, "upper_mark_eV": -2.8}, "Si 3p": {"electrons_per_atom": 2.2, "centre_eV": null, "lower_mark_eV": null, "upper_mark_eV": -3.9}, "S 3p": {"electrons_per_atom": 4.9, "centre_eV": -4.18, "lower_mark_eV": -6.8, "upper_mark_eV": -2.0}}, "shares_within_0.3_eV_of_the_valence_band_top_percent": {"S 3p": 68, "Ag 4d": 28, "Si 3p": 1, "the rest": 3}, "shares_within_0.3_eV_of_the_conduction_band_bottom_percent": {"S 3p": 10, "Ag 4d": 4, "Ca 3d": 3, "the rest": 83}, "shares_of_the_highest_filled_state_percent": {"S 3p": 70, "Ag 4d": 28, "the rest": 1}, "shares_of_the_lowest_empty_state_percent": {"S 3p": 6, "Ag 4d": 4, "Ca 3d": 2, "the rest": 88}}, "ground_state": {"method": "r²SCAN", "program": "our DFT code", "energy_above_hull_meV_per_atom": 32, "magnetic_order": "none"}, "notes_on_the_results": {"notes": ["Part of Si 3p lies far down, among the s bands, which pull its lower mark down to −14.2 eV, and can pull its centre too, which comes out at −8.56 eV, so neither is given as a value.", "The rest of the states lies in shells that aren't named, such as most elements' outer s, or in no orbital, as between the atoms. At the conduction-band bottom it is so large that the named shells are a poor description. Most metals' empty p shells aren't projected on, so their neighbours' counts and shares take in part of that weight."]}, "run_times": {"this_property": ["Our DFT code, r²SCAN single point with density of states, 2 runs (8 atoms, 6×6×6 k-mesh, 12×12×12 k-mesh for the density of states): 24 to 28 s each on 16 vCPUs (AMD EPYC).", "Of these, the runs added for the analysis of the shells (methods run: r²SCAN) used 6.4 vCPU-minutes.", "Of these, the runs added for the analysis of the band edges (methods run: r²SCAN) used 7.5 vCPU-minutes.", "A calculation may also rest on runs that weren't added for it."]}}